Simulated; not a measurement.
{"formula": "Fe2(SO4)3", "space_group": "R-3", "property": "surface energy and band edges", "of": {"face": "(0 1 -1 2)", "termination": "half a plane of O, with O at 0.21 Å beneath it as cut"}, "method": {"name": "r²SCAN+U (U = 2.5 eV on Fe) on a slab, with HSE06 for the band edges that are marked so", "program": "dft", "known_error": "Magnets with a gap are untested, and on ten faces of other crystals ionisation energies were on average 0.8 eV too low in r²SCAN and 0.4 eV off in HSE06, and up to 1.7 and 1.1 too low. No slab in those tests had a U."}, "notes": ["The slab was started in the crystal's magnetic order, and no other was tried at the face.", "The band edges are the crystal's own, and leave out the face's states in the gap.", "The moments are sizes, for each element's outermost atoms, however deep those lie. Each is within a sphere whose radius is about 0.4 of its atom's shortest bond, so a change in that bond at the face changes the value by that alone.", "The cut leaves half of one plane on each side, and a face that ends in a whole plane can have very different values.", "The cut breaks 5.5 Fe–O (2.00 Å) bonds per nm², for the two new faces together.", "With a U, the d or f electrons at a face may have several states, and no other was sought.", "The slab is bare and stoichiometric. A learned potential (PET-OMat) chose its cut and starting positions, from which r²SCAN+U relaxed it, with its middle held. A reconstruction may have been missed.", "The remaining notes are on the crystal's structure and ground state.", "In our tests on oxides, the gap in r²SCAN with a U missed measured ones by 0.5 eV on average, and was about as often too wide as too narrow.", "r²SCAN+U can choose the wrong magnetic order, or give one to a crystal that really has none."], "structure": {"cell": {"a": 8.248, "c": 22.404}, "sites": [["Fe", "6c", 0, 0, 0.1443], ["Fe", "6c", 0, 0, 0.3498], ["S", "18f", 0.0027, 0.2904, 0.7493], ["O", "18f", 0.0113, 0.8051, 0.1939], ["O", "18f", 0.0335, 0.2069, 0.0899], ["O", "18f", 0.083, 0.2258, 0.7023], ["O", "18f", 0.0829, 0.2294, 0.3995]], "relaxed_in": "r²SCAN+U (U = 2.5 eV on Fe)", "starting_structure": "a measured one from the Crystallography Open Database", "slab": {"atoms": 102, "thickness_A": 18.1, "surface_cell": {"a": 8.25, "b": 8.86, "gamma": 90.0}}}, "values": {"surface_energy_J_per_m2": 0.42, "ionisation_energy_eV": 9.11, "electron_affinity_eV": 6.53, "ionisation_energy_hse06_eV": 10.04, "electron_affinity_hse06_eV": 6.31, "gap_at_face_eV": 2.17, "filled_surface_states_above_valence_top_eV": 0.4, "tensile_surface_stress_averaged_over_directions_N_per_m": 0.6, "outer_atoms_move_out_from_slab_middle_A": {"O": 0.1}, "moment_within_spheres_of_topmost_atoms_μB": {"Fe": 3.92}, "their_moment_within_spheres_in_the_crystal_μB": {"Fe": 4.08}}, "ground_state": {"method": "r²SCAN+U", "program": "dft", "energy_above_hull_meV_per_atom": 0, "magnetic_order": "ferrimagnetic"}, "notes_on_the_results": {"notes": ["The remaining notes are on the crystal's structure and ground state.", "Its opposed Fe moments are equal, as in an antiferromagnet, and it counts as ferrimagnetic only because no symmetry relates their sites."]}, "run_times": {"this_property": ["The learned potential PET-OMat, first guess at the structure, which DFT may not use (34 atoms): 17 s on 4 vCPUs (AMD EPYC).", "The learned potential PET-OMat, screening and relaxations of candidate slabs, 5 runs: from 9 s (at most 96 atoms) to 24 min (at most 200 atoms, 11 faces) on 16 vCPUs, summing to 36 min.", "r²SCAN+U relaxation in a fixed cell, 8 runs (4 k-points, spin-polarised, cell with vacuum): from 44 s (68 atoms, 8 steps) to 6.4 min (170 atoms, 7 steps) on 16 vCPUs (AMD EPYC), summing to 16 min.", "r²SCAN+U single point, 14 runs (spin-polarised): from 15 s (34 atoms, 36 k-points) to 1.8 min (170 atoms, 6 k-points, cell with vacuum) on 16 vCPUs (AMD EPYC), summing to 9.8 min.", "r²SCAN+U single point with band energies, 3 runs (102 atoms, 9 k-points, spin-polarised, cell with vacuum): from 80 s (bands at 8 k-points) to 3.2 min (bands at 20 k-points) on 16 vCPUs (AMD EPYC), summing to 6.0 min.", "r²SCAN+U single point with band energies (34 atoms, 16 k-points, bands at 1 k-point, spin-polarised): 17 s on 4 vCPUs (AMD EPYC).", "HSE06 single point with band energies (34 atoms, 16 k-points, bands at 4 k-points, spin-polarised): 78 s on 16 vCPUs (AMD EPYC).", "HSE06 single point, 4 runs (spin-polarised, cell with vacuum): from 2.5 min (68 atoms, 4 k-points) to 3.4 min (102 atoms, 2 k-points) on 16 vCPUs (AMD EPYC), summing to 11 min.", "r²SCAN+U single point with band energies (170 atoms, 6 k-points, bands at 17 k-points, spin-polarised, cell with vacuum): 8.4 min on 16 vCPUs (AMD EPYC).", "r²SCAN+U single point (102 atoms, 2 k-points, spin-polarised, cell with vacuum): 34 s on 16 vCPUs (AMD EPYC).", "Together these used 24 vCPU-hours.", "These runs were for 4 cuts of its faces together."]}}